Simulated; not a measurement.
{"formula": "ScZr5", "space_group": "Amm2", "property": "electric field gradients and quadrupole couplings", "method": {"name": "r²SCAN", "program": "dft", "known_error": "In our tests on 74 crystals, 83 quadrupole couplings of various elements lay typically 10% from the measured ones, and within 25% four times in five, though small ones can be far off."}, "notes": ["The gradients are for atoms at rest. Vzz is the tensor's principal value of largest size. A coupling is the size of eQVzz/h, for the isotope's tabulated quadrupole moment Q (Stone, IAEA, INDC(NDS)-0833, 2021). A site's number counts its element's sites in the structure's order."], "caution": "Some of these results are doubtful; see the notes after them.", "values": {"sites": {"Sc": {"Vzz_1e21_V_per_m2": 1.66, "asymmetry": 0.9, "Vzz_axis": "along a", "isotope": "45Sc", "quadrupole_coupling_size_MHz": 8.81, "highest_NQR_line_MHz": 1.73}, "Zr1": {"Vzz_1e21_V_per_m2": 4.16, "asymmetry": 0.56, "isotope": "91Zr", "quadrupole_coupling_size_MHz": 17.7, "highest_NQR_line_MHz": 5.04}, "Zr2": {"Vzz_1e21_V_per_m2": 5.17, "asymmetry": 0.37, "isotope": "91Zr", "quadrupole_coupling_size_MHz": 22.0, "highest_NQR_line_MHz": 6.44}, "Zr3": {"Vzz_1e21_V_per_m2": 5.7, "asymmetry": 0.36, "isotope": "91Zr", "quadrupole_coupling_size_MHz": 24.3, "highest_NQR_line_MHz": 7.1}, "Zr4": {"Vzz_1e21_V_per_m2": 7.16, "asymmetry": 0.25, "isotope": "91Zr", "quadrupole_coupling_size_MHz": 30.5, "highest_NQR_line_MHz": 9.04}, "Zr5": {"Vzz_1e21_V_per_m2": 5.37, "asymmetry": 0.04, "isotope": "91Zr", "quadrupole_coupling_size_MHz": 22.9, "highest_NQR_line_MHz": 6.86}}}, "structure": {"cell": {"a": 5.131, "b": 3.248, "c": 16.968}, "sites": [["Sc", "2a", 0, 0, 0], ["Zr", "2a", 0, 0, 0.332], ["Zr", "2a", 0, 0, 0.6657], ["Zr", "2b", 0.5, 0, 0.1099], ["Zr", "2b", 0.5, 0, 0.4419], ["Zr", "2b", 0.5, 0, 0.7763]], "relaxed_in": "r²SCAN", "starting_structure": "a calculated one from the Alexandria database"}, "ground_state": {"method": "r²SCAN", "program": "dft", "energy_above_hull_meV_per_atom": 21, "magnetic_order": "none"}, "notes_on_the_results": {"notes": ["At Zr1, Zr2, Zr3, Zr4 and Zr5, a coarser mesh of k-points may change the gradient by up to a quarter, or by 0.04 × 10²¹ V/m² where it is small.", "Where the asymmetry is near 1, Vzz's sign and axis say little.", "The remaining notes are on the crystal's structure and ground state.", "Another structure of this formula, one built by analogy with a form of ScHf₅, in space group P-62m, lies 7 meV per atom below the crystal."]}, "run_times": {"this_property": ["r²SCAN single point with electric field gradients (6 atoms, 2,750 k-points): 27 s on 16 vCPUs (Intel Xeon).", "r²SCAN single point with electric field gradients (6 atoms, 1,280 k-points): 87 s on 4 vCPUs (Intel Xeon).", "Together these used 13 vCPU-minutes."]}}